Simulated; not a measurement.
{"formula": "Ca3CmTi4O12", "space_group": "Pm", "property": "magnetic ground state among collinear orders", "method": {"name": "r²SCAN+U (U = 1.4 eV on Ti)", "program": "dft", "known_error": "On oxides and halides with a U in our tests, it told rightly whether a magnet has a net moment or is an antiferromagnet in 158 of 184, missed measured ordered moments by 0.3 μB on average, and gave an order to 10 of 11 that really have none."}, "notes": ["The moments are spins alone, and a site's is that within a sphere whose radius is about 0.4 of its atom's shortest bond.", "A label such as Ti1 counts that element's sites, in the structure's order.", "The values with spin–orbit coupling rest on a further run, with no atom moved and the spins started along c. All the others leave it out.", "Nearly all the compounds of Cm from which the hull is built are copies of like elements' compounds, so a missing competing phase is likelier than usual.", "The fillings of the 5f orbitals in these states weren't compared, so some of the difference between them may not be a coupling of the spins."], "caution": "Some of these results are doubtful; see the notes after them.", "structure": {"cell": {"a": 5.395, "b": 7.682, "c": 5.493, "beta": 90.15}, "sites": [["Ca", "1a", 0, 0, 0], ["Ca", "1a", 0.4831, 0, 0.5015], ["Ca", "1b", 0.5025, 0.5, 0.5909], ["Cm", "1b", 0.9814, 0.5, 0.0952], ["Ti", "2c", 0.4899, 0.2462, 0.0444], ["Ti", "2c", 0.9936, 0.2467, 0.547], ["O", "1a", 0.5712, 0, 0.0697], ["O", "1a", 0.9115, 0, 0.5645], ["O", "1b", 0.0729, 0.5, 0.5296], ["O", "1b", 0.4117, 0.5, 0.0225], ["O", "2c", 0.1977, 0.2111, 0.2514], ["O", "2c", 0.2857, 0.2069, 0.7542], ["O", "2c", 0.7026, 0.296, 0.3329], ["O", "2c", 0.7856, 0.2912, 0.8377]], "relaxed_in": "r²SCAN+U (U = 1.4 eV on Ti)", "starting_structure": "a guess, made by putting other elements into another crystal's structure, with its cell estimated from like compounds, by learned potentials and a fit to DFT's volumes"}, "values": {"magnetic_order": "ferromagnetic", "kind_of_order_is_decided_in_this_method": true, "net_moment_μB_per_formula_unit": 6.0, "magnetisation_T": 0.31, "site_moments_μB": {"Cm": 6.39, "Ti1": -0.17, "Ti2": -0.21}, "spin_polarisation_at_fermi_level_percent": -99, "whole_band_gap_of_the_insulating_spin_eV": 2.81, "with_spin_orbit": {"sizes_of_spin_moments_μB": {"Cm": 6.21, "Ti": 0.19}, "net_spin_moment_μB_per_formula_unit": 5.83}, "without_it_on_the_same_k_points": {"sizes_of_spin_moments_μB": {"Cm": 6.39, "Ti": 0.19}, "net_spin_moment_μB_per_formula_unit": 6.0}, "list_of_orders": [{"order": "parallel spins", "energy_meV_per_magnetic_atom": 0}, {"order": "spins opposed in all of the Cm–Cm pairs at 5.40 Å, all at 5.49 Å and none at 7.68 Å", "energy_meV_per_magnetic_atom": 29}, {"order": "spins opposed in none of the Cm–Cm pairs at 5.40 Å, none at 5.49 Å and all at 7.68 Å", "energy_meV_per_magnetic_atom": 37}, {"order": "spins opposed in all of the Cm–Cm pairs at 5.40 Å, none at 5.49 Å and none at 7.68 Å", "energy_meV_per_magnetic_atom": 38}]}, "ground_state": {"method": "r²SCAN+U", "program": "dft", "energy_above_hull_meV_per_atom": 0}, "notes_on_the_results": {"notes": ["By their coarse meshes of k-points, the list's energies can be several meV off.", "The polarisation is averaged over about 0.1 eV, and is negative since it favours the minority spin.", "The pairs that O bridges at over 140° are Ti–O–Ti at 3.78 to 3.90 Å (152 to 155°), all parallel.", "This is the lowest state found from 33 collinear starts. The list's distances and energies, per Cm, are from rougher runs with fewer k-points, on the structure relaxed from parallel spins. With the two compared states relaxed and with the full k-points, the best other state lies 23 meV per Cm higher. The list leaves out further states, from +42 up.", "The electrons with a U may settle in several states, and this is the lowest that a search found in this cell. A run that starts from free atoms' orbitals, with high parallel spins, ends instead in another metallic state. Before DFT's relaxation, which may have begun from a structure that a learned potential had relaxed, that lies 3 meV per atom above the lowest state that a search of the orbitals finds.", "The ground state's Fermi level lies about 0.6 eV above a gap of about 2.1 eV, with 1 electron between them for every 20 atoms. It is a half-metal, with its gap in the majority spin.", "The crystal comes out as a metal with its U, which suits insulators: a U favours moments, and an order of charges or orbitals that would open a gap can be missed."]}}